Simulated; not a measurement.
{"formula": "KMo2(P2O7)2", "space_group": "P-1", "property": "altermagnetism and spin splitting", "method": {"name": "r²SCAN+U (U = 2.7 eV on Mo)", "program": "dft", "known_error": "Its classing of a given order agreed with a second analysis for all 137 antiferromagnets in our tests, so it is as sure as the calculated order and structure."}, "notes": ["The remaining notes are on the crystal's structure and ground state.", "The gap in r²SCAN+U may be too narrow, but a U on Mo or W can also open a gap in a crystal that is really a metal.", "r²SCAN+U can choose the wrong magnetic order, or give one to a crystal that really has none."], "structure": {"cell": {"a": 4.924, "b": 7.329, "c": 8.145, "alpha": 90.33, "beta": 93.07, "gamma": 105.04}, "sites": [["K", "1a", 0, 0, 0], ["Mo", "1b", 0, 0, 0.5], ["Mo", "1e", 0.5, 0.5, 0], ["P", "2i", 0.0108, 0.6135, 0.7497], ["P", "2i", 0.373, 0.7615, 0.3015], ["O", "2i", 0.0897, 0.7895, 0.6535], ["O", "2i", 0.1475, 0.3539, 0.0981], ["O", "2i", 0.1759, 0.8898, 0.2999], ["O", "2i", 0.1961, 0.5519, 0.3554], ["O", "2i", 0.2697, 0.5461, 0.8038], ["O", "2i", 0.3864, 0.1893, 0.5725], ["O", "2i", 0.4554, 0.74, 0.1238]], "relaxed_in": "r²SCAN+U (U = 2.7 eV on Mo)", "starting_structure": "a calculated one from the Materials Project"}, "values": {"is_altermagnet": false, "largest_spin_moment_within_a_sphere_μB": 1.77}, "ground_state": {"method": "r²SCAN+U", "program": "dft", "energy_above_hull_meV_per_atom": 0, "magnetic_order": "antiferromagnetic"}, "notes_on_the_results": {"notes": ["In the calculated order, spins are parallel out to 4.92 Å, and opposed in all of the Mo1–Mo2 pairs at 5.49 Å and in none at 5.71 Å. An element's sites are numbered as they come in the structure. The real crystal's pattern can be another.", "It isn't an altermagnet, since a translation takes one spin's atoms to the other's, which makes the two spins' bands the same at every k-point. None of the orders that were searched is one."]}}